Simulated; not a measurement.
{"formula": "Mn2SiS4", "space_group": "Pnma", "property": "refractive index and optical absorption", "method": {"name": "r²SCAN by independent particles, moved to HSE06's gap, without excitons, local fields, phonons or spin–orbit coupling", "program": "dft", "known_error": "We have no test on magnets, and in our tests on 54 other crystals with direct gaps over 1.2 eV, it missed the refractive index measured below the gap by 3% on average."}, "notes": ["In a magnet one shift for all transitions is crude, and those within an ion's own shell, which colour many such crystals, are missing.", "The onsets share the error of HSE06's gap. In our tests on eight chalcogenides of divalent manganese, HSE06 missed the measured gap by 0.3 eV on average, and was about 1 eV too narrow in the one oxide.", "The remaining notes are on the crystal's structure and ground state.", "r²SCAN can choose the wrong magnetic order, or give one to a crystal that really has none."], "caution": "The crystal's structure or ground state is in some doubt; see the notes after the results.", "structure": {"cell": {"a": 12.618, "b": 7.379, "c": 5.921}, "sites": [["Mn", "4a", 0, 0, 0], ["Mn", "4c", 0.2293, 0.25, 0.4904], ["Si", "4c", 0.4102, 0.25, 0.9074], ["S", "4c", 0.0663, 0.25, 0.7373], ["S", "4c", 0.4075, 0.25, 0.2629], ["S", "8d", 0.1669, 0.5225, 0.2538]], "relaxed_in": "r²SCAN", "starting_structure": "a measured one from the Crystallography Open Database"}, "values": {"refractive_index_at_long_wavelengths": 2.4, "electronic_permittivity": 5.77, "refractive_index_at_589_nm": 2.53, "refractive_index_at_589_nm_by_polarisation": {"along a": 2.5, "along b": 2.5, "along c": 2.58}, "birefringence_at_long_wavelengths": 0.079, "birefringence_at_589_nm": 0.089, "abbe_number": null, "onset_of_direct_absorption_at_1_per_μm_eV": 3.09, "onset_above_band_gap_eV": 0.57, "onset_of_direct_absorption_at_10_per_μm_eV": 3.57, "direct_absorption_at_589_nm_per_μm": 0, "efficiency_of_an_ideal_solar_cell_0.5_μm_thick_by_direct_absorption_percent": 3.4}, "ground_state": {"method": "r²SCAN", "program": "dft", "energy_above_hull_meV_per_atom": 0, "magnetic_order": "antiferromagnetic"}, "notes_on_the_results": {"notes": ["Every transition is moved up by 1.09 eV, which makes the least direct gap 2.52 eV, as in HSE06. That is also its band gap.", "The transition across r²SCAN's least direct gap, at Γ, is forbidden or nearly so: its Kane energy 2|p|²/m is under 0.01 eV. The first transition at that point whose mean Kane energy is 1 eV or more lies 1.81 eV higher.", "Direct absorption that is under 1 per μm, but can still matter in a thick piece, begins at the least direct gap of 2.52 eV.", "Some polarisation reaches 1 per μm at 3.03 eV, and at 3.12 eV all of them do, a spread of 0.09 eV. By axis, it is first reached at 3.08 eV along a, 3.03 eV along b and 3.12 eV along c.", "Up to 10 eV, the mean ε₂, smoothed, has peaks of 3.4 at 4.1 eV and 7.9 at 8.2 eV.", "The mean index rises by 0.1081 from 656 to 486 nm, for an Abbe number of 14.1, which doesn't count, since the crystal absorbs at or near those wavelengths.", "Sunlight (AM1.5G) offers 5.9 mA/cm² above the band gap of 2.52 eV, of which a film 500 nm thick on a mirror, with no reflection at its front, absorbs 1.7. With only the radiative loss of a perfect absorber with that gap, a film's efficiency would be 3.4%.", "The remaining notes are on the crystal's structure and ground state.", "Without a U, the gap in r²SCAN of a compound with moments on an open d shell can be several times too narrow."]}, "run_times": {"this_property": ["HSE06 single point (28 atoms, 18 k-points, spin-polarised): 42 s on 16 vCPUs (AMD EPYC).", "r²SCAN single point with independent-particle optics, 2 runs (28 atoms, 105 k-points, spin-polarised): 92 s (1 k-point for the optics, 79 empty bands) and 24 min (146 empty bands) on 16 vCPUs (AMD EPYC).", "Together these used 7.0 vCPU-hours."]}}